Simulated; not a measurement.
{"series": "Ta on W in 2H-WSe₂", "what_changes": "the dopant's concentration, and with it the shape of its ordered array", "about": "These values are gathered from the members' own records, and the series may have further members that aren't given here. A pair of members is compared in the methods that have both. The methods disagree on it if two put it in opposite orders, each by more than any stated margin, and it's otherwise too close to tell if one is within that margin. Signs are counted likewise. A percentage is null where the mean size is within the margin. Agreement between methods doesn't show that they're right.", "quantities": [{"quantity": "free electrons for each dopant, with holes negative", "methods_and_checks": ["Plane-wave PAW calculations in VASP 6.6.1 (our patched build) of ordered supercells with the undoped lattice, on r²SCAN's structures (with rVV10 in a layered host), with no spin–orbit coupling. Our own script unfolds their bands onto the host's."], "members": [{"member": "2% of the W sites (3.2×10²⁰ cm⁻³)", "r²SCAN": -1.0, "TASK": -1.0, "LAK": -1.0}, {"member": "3.12% of the W sites (5.0×10²⁰ cm⁻³)", "r²SCAN": -1.0, "TASK": -1.0, "LAK": -1.0}, {"member": "4.17% of the W sites (6.7×10²⁰ cm⁻³)", "HSE06": -1.0, "r²SCAN": -1.0, "TASK": -1.0, "LAK": -1.0}, {"member": "12.5% of the W sites (2.0×10²¹ cm⁻³)", "HSE06": -1.0, "r²SCAN": -1.0, "TASK": -1.0, "LAK": -1.0}], "agreement": {"margin": 0.15, "all methods": {"on_each_member's_sign": {"agree": 4, "disagree": 0}, "on_each_pair's_order": {"agree": 0, "disagree": 0, "too_close_to_tell": 6}}, "TASK against r²SCAN": {"on_each_member's_sign": {"agree": 4, "disagree": 0}, "on_each_pair's_order": {"agree": 0, "disagree": 0, "too_close_to_tell": 6}, "mean_difference": 0.0, "mean_absolute_difference_as_percent_of_the_mean_size": 0.0, "mean_absolute_difference_in_changes_between_members_as_percent_of_their_mean_size": null}, "LAK against r²SCAN": {"on_each_member's_sign": {"agree": 4, "disagree": 0}, "on_each_pair's_order": {"agree": 0, "disagree": 0, "too_close_to_tell": 6}, "mean_difference": 0.0, "mean_absolute_difference_as_percent_of_the_mean_size": 0.0, "mean_absolute_difference_in_changes_between_members_as_percent_of_their_mean_size": null}, "HSE06 against r²SCAN": {"on_each_member's_sign": {"agree": 2, "disagree": 0}, "on_each_pair's_order": {"agree": 0, "disagree": 0, "too_close_to_tell": 1}, "mean_difference": 0.0, "mean_absolute_difference_as_percent_of_the_mean_size": 0.0, "mean_absolute_difference_in_changes_between_members_as_percent_of_their_mean_size": null}}}, {"quantity": "the change in the gap between the host's band edges, at the undoped lattice, in eV", "methods_and_checks": ["Plane-wave PAW calculations in VASP 6.6.1 (our patched build) of ordered supercells with the undoped lattice, on r²SCAN's structures (with rVV10 in a layered host), with no spin–orbit coupling. Our own script unfolds their bands onto the host's. None of these functionals has the carriers' dynamical screening, which narrows a real doped crystal's gap, and only the hybrid has part of their exchange. The gap's narrowing by carriers missed our check: for Si in β-Ga₂O₃ and Zn in GaAs, HSE06 gave only about 12% of that inferred from measurements, and the meta-GGAs about 5%. For 11 isovalent dopants in tetrahedral hosts and In₂O₃, HSE06's change of gap, with the lattice free, always had the measured sign, and a median error of 0.02 eV, or 18% (15 to 34% in the meta-GGAs). It missed our check on the differences between one host's dopants. The array's shape matters. For 147 dopants in two shapes of cell, scaled to one concentration, r²SCAN's change of gap differed by a median of 0.012 eV (28% of it), and for one in ten by over 0.04 eV, or more than its own size. The edges are the host's own, at Γ and at 0.54 of the way from Γ to K, and each is the mean of any states that the dopant splits, at one k-point of the cell. Its own states, a split-off one or another valley may lie further into the gap."], "members": [{"member": "2% of the W sites (3.2×10²⁰ cm⁻³)", "r²SCAN": -0.024, "TASK": -0.031, "LAK": -0.028}, {"member": "3.12% of the W sites (5.0×10²⁰ cm⁻³)", "r²SCAN": -0.029, "TASK": -0.04, "LAK": -0.035}, {"member": "4.17% of the W sites (6.7×10²⁰ cm⁻³)", "HSE06": -0.07, "r²SCAN": -0.034, "TASK": -0.047, "LAK": -0.041}, {"member": "12.5% of the W sites (2.0×10²¹ cm⁻³)", "HSE06": -0.17, "r²SCAN": -0.091, "TASK": -0.118, "LAK": -0.104}], "agreement": {"margin": 0.01, "all methods": {"on_each_member's_sign": {"agree": 4, "disagree": 0}, "on_each_pair's_order": {"agree": 3, "disagree": 0, "too_close_to_tell": 3}}, "TASK against r²SCAN": {"on_each_member's_sign": {"agree": 4, "disagree": 0}, "on_each_pair's_order": {"agree": 3, "disagree": 0, "too_close_to_tell": 3}, "mean_difference": -0.0145, "mean_absolute_difference_as_percent_of_the_mean_size": 32.6, "mean_absolute_difference_in_changes_between_members_as_percent_of_their_mean_size": 30.1}, "LAK against r²SCAN": {"on_each_member's_sign": {"agree": 4, "disagree": 0}, "on_each_pair's_order": {"agree": 3, "disagree": 0, "too_close_to_tell": 3}, "mean_difference": -0.0075, "mean_absolute_difference_as_percent_of_the_mean_size": 16.9, "mean_absolute_difference_in_changes_between_members_as_percent_of_their_mean_size": 13.6}, "HSE06 against r²SCAN": {"on_each_member's_sign": {"agree": 2, "disagree": 0}, "on_each_pair's_order": {"agree": 1, "disagree": 0}, "mean_difference": -0.0575, "mean_absolute_difference_as_percent_of_the_mean_size": 92.0, "mean_absolute_difference_in_changes_between_members_as_percent_of_their_mean_size": 75.4}}}, {"quantity": "the Fermi level's depth into the valence band, in eV", "methods_and_checks": ["Plane-wave PAW calculations in VASP 6.6.1 (our patched build) of ordered supercells with the undoped lattice, on r²SCAN's structures (with rVV10 in a layered host), with no spin–orbit coupling. Our own script unfolds their bands onto the host's. The rise of the absorption edge, or of the Fermi level over the valence edge, missed our check: for 10 donors in oxides and GaN, HSE06's was always above the measured one, by a median of 0.24 eV, or 82%, and the meta-GGAs' by 0.23 to 0.29 eV. It had the right order in 39 of the 41 pairs of one lab's samples that differ by over 0.05 eV. Between two shapes of cell, for 120 donors and acceptors in r²SCAN, the dopant's effect on the Fermi level differed by a median of 0.006 eV (2% of its depth), and for one in ten by over 0.04 eV (9%). Its effect on the mass differed by under 4% of the mass for nine in ten. "], "members": [{"member": "2% of the W sites (3.2×10²⁰ cm⁻³)", "r²SCAN": 0.176, "TASK": 0.182, "LAK": 0.183}, {"member": "3.12% of the W sites (5.0×10²⁰ cm⁻³)", "r²SCAN": 0.223, "TASK": 0.23, "LAK": 0.232}, {"member": "4.17% of the W sites (6.7×10²⁰ cm⁻³)", "HSE06": 0.276, "r²SCAN": 0.259, "TASK": 0.262, "LAK": 0.268}, {"member": "12.5% of the W sites (2.0×10²¹ cm⁻³)"}], "agreement": {"margin": 0.03, "all methods": {"on_each_member's_sign": {"agree": 3, "disagree": 0}, "on_each_pair's_order": {"agree": 3, "disagree": 0}}, "TASK against r²SCAN": {"on_each_member's_sign": {"agree": 3, "disagree": 0}, "on_each_pair's_order": {"agree": 3, "disagree": 0}, "mean_difference": 0.00533, "mean_absolute_difference_as_percent_of_the_mean_size": 2.4, "mean_absolute_difference_in_changes_between_members_as_percent_of_their_mean_size": 4.8}, "LAK against r²SCAN": {"on_each_member's_sign": {"agree": 3, "disagree": 0}, "on_each_pair's_order": {"agree": 3, "disagree": 0}, "mean_difference": 0.00833, "mean_absolute_difference_as_percent_of_the_mean_size": 3.8, "mean_absolute_difference_in_changes_between_members_as_percent_of_their_mean_size": 2.4}}}, {"quantity": "the holes' optical mass, in free electron masses", "methods_and_checks": ["Plane-wave PAW calculations in VASP 6.6.1 (our patched build) of ordered supercells with the undoped lattice, on r²SCAN's structures (with rVV10 in a layered host), with no spin–orbit coupling. Our own script unfolds their bands onto the host's. The masses missed our check against measured plasma energies: for 10 pairs of host and dopant, HSE06's median error was 32%, and the meta-GGAs' 19 to 34%. In HSE06, Mo in In₂O₃ got no mass, and counts as a miss. P in Ge was within 1%, Sn in In₂O₃ about 10% too light, C in GaAs 45% too heavy, and Nb in SrTiO₃ 65% too light. Two labs' masses for Al in ZnO themselves differ by a factor of 1.8. Between two shapes of cell, for 120 donors and acceptors in r²SCAN, the dopant's effect on the Fermi level differed by a median of 0.006 eV (2% of its depth), and for one in ten by over 0.04 eV (9%). Its effect on the mass differed by under 4% of the mass for nine in ten."], "members": [{"member": "2% of the W sites (3.2×10²⁰ cm⁻³)", "r²SCAN": 0.885, "TASK": 0.844, "LAK": 0.858}, {"member": "3.12% of the W sites (5.0×10²⁰ cm⁻³)", "r²SCAN": 0.883, "TASK": 0.83, "LAK": 0.838}, {"member": "4.17% of the W sites (6.7×10²⁰ cm⁻³)", "HSE06": 0.763, "r²SCAN": 0.871, "TASK": 0.833, "LAK": 0.841}, {"member": "12.5% of the W sites (2.0×10²¹ cm⁻³)", "HSE06": 0.791, "r²SCAN": 0.917, "TASK": 0.862, "LAK": 0.898}], "agreement": {"margin": 0.07, "all methods": {"on_each_member's_sign": {"agree": 4, "disagree": 0}, "on_each_pair's_order": {"agree": 0, "disagree": 0, "too_close_to_tell": 6}}, "TASK against r²SCAN": {"on_each_member's_sign": {"agree": 4, "disagree": 0}, "on_each_pair's_order": {"agree": 0, "disagree": 0, "too_close_to_tell": 6}, "mean_difference": -0.0468, "mean_absolute_difference_as_percent_of_the_mean_size": 5.3, "mean_absolute_difference_in_changes_between_members_as_percent_of_their_mean_size": null}, "LAK against r²SCAN": {"on_each_member's_sign": {"agree": 4, "disagree": 0}, "on_each_pair's_order": {"agree": 0, "disagree": 0, "too_close_to_tell": 6}, "mean_difference": -0.0303, "mean_absolute_difference_as_percent_of_the_mean_size": 3.4, "mean_absolute_difference_in_changes_between_members_as_percent_of_their_mean_size": null}, "HSE06 against r²SCAN": {"on_each_member's_sign": {"agree": 2, "disagree": 0}, "on_each_pair's_order": {"agree": 0, "disagree": 0, "too_close_to_tell": 1}, "mean_difference": -0.117, "mean_absolute_difference_as_percent_of_the_mean_size": 13.1, "mean_absolute_difference_in_changes_between_members_as_percent_of_their_mean_size": null}}}, {"quantity": "the holes' optical mass over that of the undoped host's rigid bands with as many, less one, in %", "methods_and_checks": ["Plane-wave PAW calculations in VASP 6.6.1 (our patched build) of ordered supercells with the undoped lattice, on r²SCAN's structures (with rVV10 in a layered host), with no spin–orbit coupling. Our own script unfolds their bands onto the host's. Between two shapes of cell, for 120 donors and acceptors in r²SCAN, the dopant's effect on the Fermi level differed by a median of 0.006 eV (2% of its depth), and for one in ten by over 0.04 eV (9%). Its effect on the mass differed by under 4% of the mass for nine in ten."], "members": [{"member": "2% of the W sites (3.2×10²⁰ cm⁻³)", "r²SCAN": 4.0, "TASK": 4.0, "LAK": 4.0}, {"member": "3.12% of the W sites (5.0×10²⁰ cm⁻³)", "r²SCAN": 4.0, "TASK": 3.0, "LAK": 4.0}, {"member": "4.17% of the W sites (6.7×10²⁰ cm⁻³)", "HSE06": 1.0, "r²SCAN": 5.0, "TASK": 6.0, "LAK": 5.0}, {"member": "12.5% of the W sites (2.0×10²¹ cm⁻³)", "HSE06": -5.0, "r²SCAN": 2.0, "TASK": 0.0, "LAK": 3.0}], "agreement": {"margin": 8.0, "all methods": {"on_each_member's_sign": {"agree": 0, "disagree": 0, "too_close_to_tell": 4}, "on_each_pair's_order": {"agree": 0, "disagree": 0, "too_close_to_tell": 6}}, "TASK against r²SCAN": {"on_each_member's_sign": {"agree": 0, "disagree": 0, "too_close_to_tell": 4}, "on_each_pair's_order": {"agree": 0, "disagree": 0, "too_close_to_tell": 6}, "mean_difference": -0.5, "mean_absolute_difference_as_percent_of_the_mean_size": null, "mean_absolute_difference_in_changes_between_members_as_percent_of_their_mean_size": null}, "LAK against r²SCAN": {"on_each_member's_sign": {"agree": 0, "disagree": 0, "too_close_to_tell": 4}, "on_each_pair's_order": {"agree": 0, "disagree": 0, "too_close_to_tell": 6}, "mean_difference": 0.25, "mean_absolute_difference_as_percent_of_the_mean_size": null, "mean_absolute_difference_in_changes_between_members_as_percent_of_their_mean_size": null}, "HSE06 against r²SCAN": {"on_each_member's_sign": {"agree": 0, "disagree": 0, "too_close_to_tell": 2}, "on_each_pair's_order": {"agree": 0, "disagree": 0, "too_close_to_tell": 1}, "mean_difference": -5.5, "mean_absolute_difference_as_percent_of_the_mean_size": null, "mean_absolute_difference_in_changes_between_members_as_percent_of_their_mean_size": null}}}, {"quantity": "the change in the gap once the lattice is free, in eV", "methods_and_checks": ["Plane-wave PAW calculations in VASP 6.6.1 (our patched build) of ordered supercells with the undoped lattice, on r²SCAN's structures (with rVV10 in a layered host), with no spin–orbit coupling. Our own script unfolds their bands onto the host's. None of these functionals has the carriers' dynamical screening, which narrows a real doped crystal's gap, and only the hybrid has part of their exchange. The gap's narrowing by carriers missed our check: for Si in β-Ga₂O₃ and Zn in GaAs, HSE06 gave only about 12% of that inferred from measurements, and the meta-GGAs about 5%. For 11 isovalent dopants in tetrahedral hosts and In₂O₃, HSE06's change of gap, with the lattice free, always had the measured sign, and a median error of 0.02 eV, or 18% (15 to 34% in the meta-GGAs). It missed our check on the differences between one host's dopants. The array's shape matters. For 147 dopants in two shapes of cell, scaled to one concentration, r²SCAN's change of gap differed by a median of 0.012 eV (28% of it), and for one in ten by over 0.04 eV, or more than its own size. The edges are the host's own, at Γ and at 0.54 of the way from Γ to K, and each is the mean of any states that the dopant splits, at one k-point of the cell. Its own states, a split-off one or another valley may lie further into the gap. To that is added the undoped host's change of gap, in r²SCAN+rVV10, under the strain that would free the doped cell."], "members": [{"member": "3.12% of the W sites (5.0×10²⁰ cm⁻³)", "r²SCAN": -0.056, "TASK": -0.066, "LAK": -0.061}, {"member": "4.17% of the W sites (6.7×10²⁰ cm⁻³)", "HSE06": -0.101, "r²SCAN": -0.065, "TASK": -0.078, "LAK": -0.073}, {"member": "12.5% of the W sites (2.0×10²¹ cm⁻³)", "HSE06": -0.222, "r²SCAN": -0.143, "TASK": -0.17, "LAK": -0.156}], "agreement": {"margin": 0.01, "all methods": {"on_each_member's_sign": {"agree": 3, "disagree": 0}, "on_each_pair's_order": {"agree": 2, "disagree": 0, "too_close_to_tell": 1}}, "TASK against r²SCAN": {"on_each_member's_sign": {"agree": 3, "disagree": 0}, "on_each_pair's_order": {"agree": 2, "disagree": 0, "too_close_to_tell": 1}, "mean_difference": -0.0167, "mean_absolute_difference_as_percent_of_the_mean_size": 18.9, "mean_absolute_difference_in_changes_between_members_as_percent_of_their_mean_size": 19.5}, "LAK against r²SCAN": {"on_each_member's_sign": {"agree": 3, "disagree": 0}, "on_each_pair's_order": {"agree": 2, "disagree": 0, "too_close_to_tell": 1}, "mean_difference": -0.00867, "mean_absolute_difference_as_percent_of_the_mean_size": 9.8, "mean_absolute_difference_in_changes_between_members_as_percent_of_their_mean_size": 9.2}, "HSE06 against r²SCAN": {"on_each_member's_sign": {"agree": 2, "disagree": 0}, "on_each_pair's_order": {"agree": 1, "disagree": 0}, "mean_difference": -0.0575, "mean_absolute_difference_as_percent_of_the_mean_size": 55.3, "mean_absolute_difference_in_changes_between_members_as_percent_of_their_mean_size": 55.1}}}, {"quantity": "the lattice's mean linear strain over the dopants' density, in Å³", "methods_and_checks": ["r²SCAN+rVV10 in VASP 6.6.1 (our patched build): the stress of an ordered supercell, relaxed at the undoped lattice, over the host's stiffness. Against measured lattices, for 17 dopants in Si, Ge, diamond, GaAs, GaSb and two oxides, the median error in the strain over the dopants' density was 0.25 Å³, or 9%, with every sign right, which passed our check. In those oxides, Nb's in SrTiO₃ was 1% too large, and Sn's in In₂O₃ 37% too small. It has no layered host. "], "members": [{"member": "3.12% of the W sites (5.0×10²⁰ cm⁻³)", "r²SCAN+rVV10": -0.4}, {"member": "4.17% of the W sites (6.7×10²⁰ cm⁻³)", "r²SCAN+rVV10": -0.17}, {"member": "12.5% of the W sites (2.0×10²¹ cm⁻³)", "r²SCAN+rVV10": 0.64}]}, {"quantity": "the strain across c over the dopants' density, in Å³", "methods_and_checks": ["r²SCAN+rVV10 in VASP 6.6.1 (our patched build): the stress of an ordered supercell, relaxed at the undoped lattice, over the host's stiffness. Against measured lattices, for 17 dopants in Si, Ge, diamond, GaAs, GaSb and two oxides, the median error in the strain over the dopants' density was 0.25 Å³, or 9%, with every sign right, which passed our check. In those oxides, Nb's in SrTiO₃ was 1% too large, and Sn's in In₂O₃ 37% too small. It has no layered host. "], "members": [{"member": "3.12% of the W sites (5.0×10²⁰ cm⁻³)", "r²SCAN+rVV10": 4.42}, {"member": "4.17% of the W sites (6.7×10²⁰ cm⁻³)", "r²SCAN+rVV10": 4.18}, {"member": "12.5% of the W sites (2.0×10²¹ cm⁻³)", "r²SCAN+rVV10": 3.32}]}, {"quantity": "the strain along c over the dopants' density, in Å³", "methods_and_checks": ["r²SCAN+rVV10 in VASP 6.6.1 (our patched build): the stress of an ordered supercell, relaxed at the undoped lattice, over the host's stiffness. Against measured lattices, for 17 dopants in Si, Ge, diamond, GaAs, GaSb and two oxides, the median error in the strain over the dopants' density was 0.25 Å³, or 9%, with every sign right, which passed our check. In those oxides, Nb's in SrTiO₃ was 1% too large, and Sn's in In₂O₃ 37% too small. It has no layered host. "], "members": [{"member": "3.12% of the W sites (5.0×10²⁰ cm⁻³)", "r²SCAN+rVV10": -10.04}, {"member": "4.17% of the W sites (6.7×10²⁰ cm⁻³)", "r²SCAN+rVV10": -8.88}, {"member": "12.5% of the W sites (2.0×10²¹ cm⁻³)", "r²SCAN+rVV10": -4.74}]}]}